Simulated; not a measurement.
{"formula": "ScZr2Rh", "space_group": "Immm", "property": "electric field gradients and quadrupole couplings", "method": {"name": "r²SCAN", "program": "dft", "known_error": "In our tests on 74 crystals, 83 quadrupole couplings of various elements lay typically 10% from the measured ones, and within 25% four times in five, though small ones can be far off."}, "notes": ["The gradients are for atoms at rest. Vzz is the tensor's principal value of largest size. A coupling is the size of eQVzz/h, for the isotope's tabulated quadrupole moment Q (Stone, IAEA, INDC(NDS)-0833, 2021)."], "caution": "Some of these results are doubtful; see the notes after them.", "structure": {"cell": {"a": 3.39, "b": 4.874, "c": 9.846}, "sites": [["Sc", "2a", 0, 0, 0], ["Zr", "4j", 0.5, 0, 0.2836], ["Rh", "2c", 0.5, 0.5, 0]], "relaxed_in": "r²SCAN", "starting_structure": "a calculated one from the Alexandria database"}, "values": {"sites": {"Sc": {"Vzz_1e21_V_per_m2": 1.79, "asymmetry": 0.51, "Vzz_axis": "along a", "isotope": "45Sc", "quadrupole_coupling_size_MHz": 9.53, "highest_NQR_line_MHz": 1.99}, "Zr": {"Vzz_1e21_V_per_m2": 8.66, "asymmetry": 0.36, "isotope": "91Zr", "quadrupole_coupling_size_MHz": 36.9, "highest_NQR_line_MHz": 10.8}, "Rh": {"Vzz_1e21_V_per_m2": -5.97, "asymmetry": 0.08}}}, "ground_state": {"method": "r²SCAN", "program": "dft", "energy_above_hull_meV_per_atom": 80, "magnetic_order": "none"}, "notes_on_the_results": {"notes": ["At Zr and Rh, a coarser mesh of k-points may change the gradient by up to a quarter, or by 0.04 × 10²¹ V/m² where it is small."]}, "run_times": {"this_property": ["r²SCAN single point with electric field gradients, 2 runs (4 atoms): 6 s (5,184 k-points) and 14 s (12,288 k-points) on 16 vCPUs (AMD EPYC)."]}}